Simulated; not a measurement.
{"formula": "Ba3ZnRu2O9", "space_group": "P6_3/mmc", "property": "band gap", "method": {"name": "HSE06, without phonons or spin–orbit coupling", "program": "dft", "known_error": "In our one test on a magnet of a 4d or 5d metal HSE06's gap was about 2 eV wider than the measured one, and in 44 magnetic insulators of 3d metals it missed by 0.7 eV on average."}, "notes": ["Excitations within a partly filled d shell can absorb light far below this gap.", "The remaining notes are on the crystal's structure and ground state.", "r²SCAN can choose the wrong magnetic order, or give one to a crystal that really has none."], "caution": "The crystal's structure or ground state is in some doubt; see the notes after the results.", "values": {"band_gap_eV": 2.71, "gap_type": "direct", "valence_top_at": "M", "conduction_bottom_at": "M", "least_direct_gap_eV": 2.71}, "structure": {"cell": {"a": 5.779, "c": 14.187}, "sites": [["Ba", "2b", 0, 0, 0.25], ["Ba", "4f", "1/3", "2/3", 0.0898], ["Zn", "2a", 0, 0, 0], ["Ru", "4f", "1/3", "2/3", 0.654], ["O", "6h", 0.5164, 0.0328, 0.25], ["O", "12k", 0.1716, 0.3432, 0.5838]], "relaxed_in": "r²SCAN", "starting_structure": "a calculated one from the Materials Project"}, "ground_state": {"method": "r²SCAN", "program": "dft", "energy_above_hull_meV_per_atom": 0, "band_gap_eV": 1.4, "magnetic_order": "antiferromagnetic"}, "notes_on_the_results": {"notes": ["The remaining notes are on the crystal's structure and ground state.", "Against the structure on which the magnetic orders were first compared, the lowest one's relaxation strains the crystal by up to 1.9% and shifts atoms by up to 0.11 Å.", "The ground state leaves out spin–orbit coupling, which is strong on Ru, and can change or remove the moments, and with them the order and any gap."]}, "run_times": {"this_property": ["HSE06 single point (30 atoms, 32 k-points, spin-polarised): 57 s on 16 vCPUs (AMD EPYC)."]}}